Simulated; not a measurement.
{"formula": "Sr2TmWO6", "space_group": "C2/m", "property": "refractive index and optical absorption", "method": {"name": "r²SCAN+U by independent particles, moved to HSE06's gap, without excitons, local fields, phonons or spin–orbit coupling", "program": "our DFT code", "known_error": "We have no test on magnets or with 4f electrons held in the core, and in our tests on 54 other crystals with direct gaps over 1.2 eV, it missed the refractive index measured below the gap by 3% on average."}, "notes": ["In a magnet one shift for all transitions is crude, and those within an ion's own shell, which colour many such crystals, are missing. If p, d or f levels of W form a band edge, spin–orbit coupling mixes them, which can brighten a weak or forbidden transition, though not one that parity forbids, and can shrink the spread between polarisations. The 4f electrons of Tm are held in the core, so every transition from or to them is missing, and the real crystal can absorb light below these onsets.", "Spin–orbit coupling, which is left out, may change the gap and this spectrum.", "Spin–orbit coupling, which is left out, may lower the onsets.", "The onsets share the error of HSE06's gap. In our one test on a magnet of a 4d or 5d metal HSE06's gap was about 2 eV wider than the measured one, and in 44 magnetic insulators of 3d metals it missed by 0.7 eV on average.", "The remaining notes are on the crystal's structure and ground state.", "Tm is calculated as trivalent, with its 4f electrons held in the core, so their moment and levels are left out. Its PAW file is pslibrary's, regenerated with an added f projector that was set by agreement with VASP.", "Tm's empty 4f level may really lie below the conduction band, and narrow the gap.", "VASP's runs for spin–orbit coupling didn't start from the ground state's filling of the orbitals, and with a U they may have ended in others.", "The gap in r²SCAN+U may be too narrow, but a U on Mo or W can also open a gap in a crystal that is really a metal.", "The ground state's values with spin–orbit coupling are our DFT code's without it, plus the changes that VASP finds in r²SCAN+U, since our DFT code can't add it with our PAW files that hold 4f electrons in the core.", "The magnetic orders were compared without spin–orbit coupling, which is strong on W, and can change which is lowest.", "r²SCAN+U can choose the wrong magnetic order, or give one to a crystal that really has none.", "A U can give moments to a compound with one d electron that really has none, as it does the metal SrVO₃, and VO₂, whose ions really pair."], "caution": "Some of these results are doubtful; see the notes after them.", "structure": {"cell": {"a": 9.914, "b": 5.833, "c": 5.854, "beta": 125.79}, "sites": [["Sr", "4i", 0.2483, 0, 0.7345], ["Tm", "2a", 0, 0, 0], ["W", "2d", 0, 0.5, 0.5], ["O", "4i", 0.269, 0, 0.1881], ["O", "8j", 0.0453, 0.2589, 0.3062]], "relaxed_in": "r²SCAN+U (U = 3 eV on W)", "starting_structure": "a calculated one from the Alexandria database"}, "values": {"refractive_index_at_long_wavelengths": 2.11, "electronic_permittivity": 4.45, "refractive_index_at_589_nm": 2.19, "refractive_index_at_589_nm_by_polarisation": {"at 11° from a": 2.16, "at 18° from b": 2.2, "at 32° from c": 2.22}, "birefringence_at_long_wavelengths": 0.031, "birefringence_at_589_nm": 0.058, "abbe_number": null, "onset_of_direct_absorption_at_1_per_μm_eV": 2.8, "onset_above_band_gap_eV": 1.59, "onset_of_direct_absorption_at_10_per_μm_eV": 2.88, "direct_absorption_at_589_nm_per_μm": 0.26, "efficiency_of_an_ideal_solar_cell_0.5_μm_thick_by_direct_absorption_percent": 7.4}, "ground_state": {"method": "r²SCAN+U", "program": "our DFT code", "energy_above_hull_meV_per_atom": 3, "magnetic_order_without_4f_moments": "antiferromagnetic"}, "notes_on_the_results": {"notes": ["Every transition is moved down by 0.09 eV, which makes the least direct gap 1.29 eV, as in HSE06. The band gap in HSE06 is 1.22 eV, and without phonons nothing is absorbed between the two.", "The transition across r²SCAN+U's least direct gap is forbidden or nearly so: its Kane energy 2|p|²/m is under 0.01 eV. No transition at that point up to 3.0 eV higher has a mean Kane energy of 1 eV.", "Direct absorption that is under 1 per μm, but can still matter in a thick piece, begins at the least direct gap of 1.29 eV.", "Some polarisation reaches 1 per μm at 2.37 eV, but from 3.13 to 3.83 eV none does, and only at 3.97 eV do they all. The first polarisation lies at 30° from c and the last at 44° from b, 24° apart. In between, the strongest absorption falls back to 0.00 per μm, at 3.31 eV.", "Up to 8 eV, the mean ε₂, smoothed by 0.1 eV, has peaks of 1.5 at 2.9 eV and 4.0 at 5.3 eV.", "Light of 589 nm lies above the direct gap, so the index there is the real part of a complex one, which we haven't tested and which can change fast with the wavelength. The mean index rises by 0.0948 from 656 to 486 nm, for an Abbe number of 12.6, which doesn't count, since the crystal absorbs at or near those wavelengths.", "Sunlight (AM1.5G) offers 39.3 mA/cm² above the band gap of 1.22 eV, of which a film 500 nm thick on a mirror, with no reflection at its front, absorbs 9.1 by direct transitions. With only the radiative loss of a perfect absorber with that gap, a film's efficiency would be 7.4%.", "A weaker band lies below the main absorption, and the onset at 1 per μm may be either's.", "HSE06 can hold up moments and open a false gap in a compound of a 4d or 5d metal that is really a metal, as many ruthenates and molybdates are.", "The remaining notes are on the crystal's structure and ground state.", "The lowest calculated mixture of competing phases rests on the fitted energy of W, with which that metal's compounds are usually off by 0.1 eV for each of its atoms, and seldom by over 0.3. Alloys and other metal-rich compounds of W are left out in r²SCAN+U, and one of them might lower the mixture."]}, "run_times": {"this_property": ["Our DFT code, HSE06 single point with band energies, 2 runs (20 atoms, 24 k-points, bands at 5 k-points, spin-polarised): 4.9 to 8.7 min each on 16 vCPUs (Intel Xeon).", "Our DFT code, PBEsol+U single point, 2 runs (20 atoms, 8 k-points, spin-polarised): 25 to 26 s each on 4 vCPUs (Intel Xeon).", "Our DFT code, PBEsol+U search for the lowest filling of the orbitals (20 atoms, 8 k-points, spin-polarised, light settings): 1.9 min on 4 vCPUs (Intel Xeon).", "Our DFT code, r²SCAN+U single point with independent-particle optics (20 atoms, 150 k-points, 181 bands, k·p interpolation between the k-points, spin-polarised): 3.7 min on 16 vCPUs (Intel Xeon).", "Our DFT code, r²SCAN+U single point with independent-particle optics (20 atoms, 150 k-points, 1 k-point for the optics, 66 empty bands, spin-polarised): 93 s on 16 vCPUs (Intel Xeon).", "Together these used 5.2 vCPU-hours."]}}